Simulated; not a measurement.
{"formula": "Co3SnC", "space_group": "Pm-3m", "property": "shifts of the vibrations at Γ with pressure", "method": {"name": "harmonic modes at Γ, from force constants by displacements in r²SCAN, in cells with 2% less and more volume, with the shape and atoms relaxed, in the same magnetic order", "program": "The DFT code, with our own scripts for the modes and their slopes", "known_error": "In our only test on a metal, Sb, the slope was nearly twice the measured one, while in 14 insulators without moments, half of 62 measured slopes, all under 10 cm⁻¹ per GPa, were met within 0.4."}, "notes": ["A Grüneisen parameter is −d ln ν/d ln V, and a slope is that times the frequency over the bulk modulus, both at zero pressure and 0 K.", "In our tests, two codes' Grüneisen parameters differed by up to 0.15 for lines above 170 cm⁻¹, and mostly by up to 0.4 for those from 90 to 150, and none under 90 was compared. For a line near 90 cm⁻¹ that pressure softens fast, they were −5.9 and −4.4.", "In our tests on 20 non-magnetic metals in r²SCAN, 1.5 times the k-points along each axis changed the highest line's Grüneisen parameter by 3% or less in 18, and by 10 and 14% in the other two.", "The k-points can move a metal's low modes far: in our tests a denser mesh raised one by half in one metal, and made a large imaginary one real in another.", "The values leave out spin–orbit coupling.", "The remaining notes are on the crystal's structure and ground state.", "r²SCAN puts the magnetic metals Cr, Fe and Co too low in energy beside many of their compounds, so one that has been made can seem unstable, most of all where that element is among its competing phases. r²SCAN puts grey tin, the reference for Sn, about 0.1 eV per atom too far below white tin, the metal (against the real difference in Mehl et al., arXiv:2010.07168). So a metal's formation energy can be about 0.1 eV too high for each Sn atom, as our fit to measured intermetallics also finds, with a wide scatter. That changes its energy above the hull only where elemental Sn is a competing phase.", "r²SCAN can give a metal moments that are too large, or that the real one lacks, and can choose the wrong order."], "caution": "Some of these results are doubtful; see the notes after them.", "structure": {"cell": {"a": 3.825}, "sites": [["Co", "3c", 0, 0.5, 0.5], ["Sn", "1a", 0, 0, 0], ["C", "1b", 0.5, 0.5, 0.5]], "relaxed_in": "r²SCAN", "starting_structure": "a calculated one from the Materials Project"}, "values": {"highest_mode_slope_cm-1_per_GPa": 5.0, "highest_mode_gruneisen_parameter": 1.87, "least_gruneisen_parameter_of_modes_from_50_cm-1": 1.62, "modes": [{"frequency_cm-1": 133, "symmetry": "T2u", "allowed_in": "neither Raman nor infrared", "gruneisen_parameter": 3.4, "slope_cm-1_per_GPa": 2.0, "kinetic_energy_and_motion": "Co 100%"}, {"frequency_cm-1": 163, "symmetry": "T1u", "allowed_in": "infrared", "gruneisen_parameter": 1.7, "slope_cm-1_per_GPa": 1.3, "kinetic_energy_and_motion": "Sn 54%, Co 41%"}, {"frequency_cm-1": 223, "symmetry": "T1u", "allowed_in": "infrared", "gruneisen_parameter": 1.62, "slope_cm-1_per_GPa": 1.7, "kinetic_energy_and_motion": "Co 87%"}, {"frequency_cm-1": 585, "symmetry": "T1u", "allowed_in": "infrared", "gruneisen_parameter": 1.87, "slope_cm-1_per_GPa": 5.0, "kinetic_energy_and_motion": "C 86%; stretches Co–C"}], "bulk_modulus_GPa": 218}, "ground_state": {"method": "r²SCAN", "program": "dft", "energy_above_hull_meV_per_atom": 148, "magnetic_order": "ferromagnetic"}, "notes_on_the_results": {"notes": ["If it's really a metal, free electrons largely hide the infrared lines.", "A separate calculation of its harmonic spectrum, by frozen waves, found no imaginary mode at its own wavevectors."]}, "run_times": {"this_property": ["r²SCAN relaxation in a fixed cell, 3 runs (5 atoms, 1,458 k-points, spin-polarised, 1 step): 8 to 15 s each on 4 vCPUs (AMD EPYC), summing to 32 s.", "r²SCAN finite-difference Γ-point phonons with their ground state, 3 runs (5 atoms, 1,458 k-points, spin-polarised): 31 to 76 s each on 16 vCPUs, summing to 2.7 min.", "Together these used 45 vCPU-minutes."]}}